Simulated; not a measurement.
{"formula": "MnOsSb2O6", "space_group": "P2_1/c", "property": "electric field gradients and quadrupole couplings", "method": {"name": "r²SCAN+U (U = 1.7 eV on Mn)", "program": "dft", "known_error": "These runs use the DFT code's usual PAW data, as the ground state did."}, "notes": ["The gradients are for atoms at rest. Vzz is the tensor's principal value of largest size. A coupling is the size of eQVzz/h, for the isotope's tabulated quadrupole moment Q (Stone, IAEA, INDC(NDS)-0833, 2021). A site's number counts its element's sites in the structure's order.", "Spin–orbit coupling is left out, which can move the gradients at and beside Os and Sb. In our tests it moved some heavy elements' by next to nothing, and Bi's in Bi₂Se₃ by over half.", "We haven't compared a gradient at Os with measurement, so the known error doesn't cover it.", "The gradients are those of the magnetic state, whose order, uneven filling of the orbitals or slight distortion can give a site a gradient or an asymmetry that the structure's symmetry forbids. Where it makes a site's atoms differ, the largest is given. An NQR line leaves out the hyperfine field of that order, which would split it.", "The gradient at Os depends on how its open d shell is filled, which spin–orbit coupling, left out here, can change. In our tests on four salts of Fe with nearly degenerate d orbitals, the splittings were mostly 1.6 to 3 times too large.", "The remaining notes are on the crystal's structure and ground state.", "The magnetic orders were compared without spin–orbit coupling, which is strong on Os, and can change which is lowest.", "r²SCAN+U can choose the wrong magnetic order, or give one to a crystal that really has none."], "caution": "Some of these results are doubtful; see the notes after them.", "structure": {"cell": {"a": 5.367, "b": 6.067, "c": 9.377, "beta": 125.26}, "sites": [["Mn", "2a", 0, 0, 0], ["Os", "2d", 0.5, 0, 0.5], ["Sb", "4e", 0.2611, 0.028, 0.7418], ["O", "4e", 0.106, 0.045, 0.2577], ["O", "4e", 0.1982, 0.6609, 0.0382], ["O", "4e", 0.4262, 0.2061, 0.0617]], "relaxed_in": "r²SCAN+U (U = 1.7 eV on Mn)", "starting_structure": "a calculated one from the Open Quantum Materials Database"}, "values": {"sites": {"Mn": {"Vzz_1e21_V_per_m2": 4.78, "asymmetry": 0.93, "isotope": "55Mn", "quadrupole_coupling_size_MHz": 38.2, "highest_NQR_line_MHz": 10.2}, "Os": {"Vzz_1e21_V_per_m2": -15.7, "asymmetry": 0.92, "Vzz_axis": "at 66° to its shortest bond (to O)", "isotope": "189Os", "quadrupole_coupling_size_MHz": 326, "highest_NQR_line_MHz": 184}, "Sb": {"Vzz_1e21_V_per_m2": -25.8, "asymmetry": 0.5, "isotope": "121Sb", "quadrupole_coupling_size_MHz": 339, "highest_NQR_line_MHz": 97.4}, "O1": {"Vzz_1e21_V_per_m2": -6.78, "asymmetry": 0.82, "isotope": "17O", "quadrupole_coupling_size_MHz": 4.2, "highest_NQR_line_MHz": 1.14}, "O2": {"Vzz_1e21_V_per_m2": -6.41, "asymmetry": 0.61, "isotope": "17O", "quadrupole_coupling_size_MHz": 3.97, "highest_NQR_line_MHz": 1.12}, "O3": {"Vzz_1e21_V_per_m2": 5.85, "asymmetry": 0.84, "isotope": "17O", "quadrupole_coupling_size_MHz": 3.62, "highest_NQR_line_MHz": 0.983}}}, "ground_state": {"method": "r²SCAN+U", "program": "dft", "energy_above_hull_meV_per_atom": 277, "magnetic_order": "ferrimagnetic"}, "notes_on_the_results": {"notes": ["By Löwdin's projections in the DFT code, Os's d orbitals hold 6.04 electrons, and dxy + dx²−y² − (dxz + dyz)/2 − dz² is −0.35, with z along the axis of Vzz. These counts move charge from anions to cations, so they compare only between sites with like neighbours, and to about 0.03 electron. A positive imbalance makes Vzz more positive, but uneven p orbitals, which aren't counted, often outweigh it.", "Where the asymmetry is near 1, Vzz's sign and axis say little.", "The remaining notes are on the crystal's structure and ground state.", "The electrons with a U may settle in several states, and this is the lowest that a search found in this cell.", "The crystal has moments on Os, which has no U, and in our tests on such compounds the gap in r²SCAN+U was typically a third of HSE06's."]}, "run_times": {"this_property": ["r²SCAN+U single point with electric field gradients (20 atoms, 144 k-points, spin-polarised): 4.1 min on 4 vCPUs (Intel Xeon).", "r²SCAN+U single point (20 atoms, 144 k-points, spin-polarised): 21 s on 16 vCPUs (AMD EPYC).", "Together these used 22 vCPU-minutes."]}}